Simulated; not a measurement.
{"formula": "GdTbO2S", "space_group": "P3m1", "property": "magnetic ground state among collinear orders", "method": {"name": "r²SCAN", "program": "our DFT code", "known_error": "On compounds whose moments are Gd's in our tests, it told rightly whether a magnet has a net moment or is an antiferromagnet in 74 of 88, and gave a net moment to 14 of the 68 antiferromagnets. Its competing phases and elements may have used any of our builds. Put on one zero, their energies agreed within 0.13 meV per atom in nine of ten, but about one magnetic run in fifty ended in another state."}, "notes": ["The moments are spins alone, and a site's is that within a sphere whose radius is about 0.4 of its atom's shortest bond.", "Tb is calculated as trivalent, with its 4f electrons held in the core, so their moment and levels are left out. Its PAW file is pslibrary's, regenerated with an added f projector that was set by agreement with VASP.", "Tb's filled 4f level can really lie above the anions' bands, and narrow the gap greatly.", "The gap in r²SCAN is usually too narrow, unless a real 4f level lies inside it.", "The nearest spins form triangles, whose three spins can't all be opposed. So a non-collinear order, which this search leaves out, may be lower."], "caution": "Some of these results are doubtful; see the notes after them.", "structure": {"cell": {"a": 3.833, "c": 6.643}, "sites": [["Gd", "1a", 0, 0, 0], ["Tb", "1b", "1/3", "2/3", 0.4356], ["O", "1a", 0, 0, 0.349], ["O", "1b", "1/3", "2/3", 0.0914], ["S", "1c", "2/3", "1/3", 0.7165]], "relaxed_in": "r²SCAN", "starting_structure": "a calculated one from the Open Quantum Materials Database"}, "values": {"magnetic_order_without_the_4f_moments_of_Tb": "antiferromagnetic", "kind_of_order_is_decided_in_this_method": true, "net_moment_without_the_4f_moments_of_Tb_μB_per_formula_unit": 0.0, "site_moments_without_the_4f_moments_of_Tb_μB": {"Gd": [6.86, -6.86]}, "list_of_orders": [{"order": "the ground state's order (spins opposed in 2/3 of the Gd–Gd pairs at 3.83 Å and half at 6.64 Å)", "energy_meV_per_magnetic_atom": -2.6}, {"order": "spins opposed in 2/3 of the Gd–Gd pairs at 3.83 Å and 3/4 at 6.64 Å", "energy_meV_per_magnetic_atom": -2.6}, {"order": "spins opposed in 2/3 of the Gd–Gd pairs at 3.83 Å and 1/4 at 6.64 Å", "energy_meV_per_magnetic_atom": -2.6}, {"order": "parallel spins", "energy_meV_per_magnetic_atom": 0}]}, "ground_state": {"method": "r²SCAN", "program": "our DFT code", "energy_above_hull_meV_per_atom": 1}, "notes_on_the_results": {"notes": ["By their coarse meshes of k-points, the list's energies can be several meV off.", "Spins are opposed in 2/3 of the Gd–Gd pairs at 3.83 Å.", "This is the lowest state found from six collinear starts. The list's distances and energies, per Gd, are from rougher runs with fewer k-points, on the structure relaxed from parallel spins. With the full k-points, and relaxed only where that promised a gain, this state lies 2.6 meV per Gd below parallel spins. Relaxing this order promised next to no gain, so its structure is the one to which the parallel start relaxed. The list leaves out further states, from 0.0 up."]}}